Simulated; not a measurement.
{"formula": "BaTi10S16", "space_group": "P-1", "property": "relaxed structure and formation energy", "method": {"name": "r²SCAN", "program": "dft", "known_error": "On compounds other than oxides and halides in our tests, it missed measured formation enthalpies by 0.06 eV per atom and volumes by 1.6% on average. Its competing phases and elements may have used any of our builds. Put on one zero, their energies agreed within 0.13 meV per atom in nine of ten, but about one magnetic run in fifty ended in another state."}, "notes": ["A learned potential took the relaxation's first steps, and DFT finished it. No distortion of lower symmetry was looked for, except any that an order of spins or orbitals brings, so the crystal may be unstable against one.", "The hull is built from a list of measured and predicted phases of these elements, in the same method. Most of those were relaxed by a learned potential and then loosely by DFT, which in a few left the potential's cell as it was.", "In our tests the cohesive energies of 22 transition metals missed by 0.4 eV per atom on average, and a compound carries its elements' errors in proportion.", "The states at the Fermi level are averaged over about 0.1 eV.", "A label such as Ti1 counts that element's sites, in the structure's order.", "The formation energy is relative to bcc Ba, ω-Ti (lower in r²SCAN than its usual form) and orthorhombic S₈.", "Our list of phases has no other structure of this formula, so none was compared.", "Without a U, r²SCAN can turn an insulating sulfide or selenide with moments into a metal, as r²SCAN did GaV₄S₈ in our tests, though most such metals had no gap in HSE06 either.", "r²SCAN can give a metal moments that are too large, or that the real one lacks, and can choose the wrong order."], "caution": "Some of these results are doubtful; see the notes after them.", "values": {"formation_energy_eV_per_atom": -1.712, "energy_above_hull_meV_per_atom": 0, "cohesive_energy_eV_per_atom": 5.27, "band_gap_eV": 0.0, "states_at_fermi_level_per_eV_per_atom": 0.38, "unenhanced_sommerfeld_coefficient_mJ_per_K2_per_mol_of_atoms": 0.89, "density_g_per_cm3": 3.57, "volume_Å3_per_atom": 19.43, "magnetic_order": "antiferromagnetic", "kind_of_order_is_decided_in_this_method": false, "net_moment_μB_per_formula_unit": 0.0, "dimensions_of_bonding": 3, "is_polar": false, "nearest_neighbours_Å": {"Ti–S": 2.38, "Ba–S": 3.34}, "neighbours": {"Ba": "10 S at 3.34 to 3.57 Å", "Ti1 and Ti2": "6 S at 2.42 to 2.46 Å [TiS₆ octahedron]", "Ti3 and Ti6": "6 S at 2.38 to 2.55 Å and 3 Ti at 3.09 to 3.21 Å [TiS₆ octahedron, angles 85 to 97°]", "Ti4 and Ti5": "6 S at 2.42 to 2.50 Å and 1 Ti at 3.09 Å [TiS₆ octahedron]", "S1 and S8": "3 Ti at 2.42 to 2.46 Å and 1 Ba at 3.39 Å", "S2": "4 Ti (2 at 2.43, 1 at 2.45 and 1 at 2.50 Å) and 1 Ba at 3.57 Å", "S3 and S6": "3 Ti at 2.38 to 2.41 Å and 1 Ba at 3.34 to 3.36 Å", "S4 and S5": "5 Ti at 2.46 to 2.55 Å", "S7": "4 Ti (1 at 2.42, 2 at 2.43 and 1 at 2.49 Å)"}, "lowest_mixture_of_other_formulas": [{"formula": "Ti2S3", "space_group": "Cc", "share_of_atoms": 0.741, "formation_energy_eV_per_atom": -1.641, "structure_is_by_analogy": true}, {"formula": "Ti3S4", "space_group": "P6_3/m", "share_of_atoms": 0.13, "formation_energy_eV_per_atom": -1.663, "structure_is_by_analogy": true}, {"formula": "Ba2TiS4", "space_group": "Pnma", "share_of_atoms": 0.13, "formation_energy_eV_per_atom": -2.123, "structure_is_from": "the Materials Project"}], "energy_above_that_mixture_meV_per_atom": -6}, "structure": {"cell": {"a": 6.866, "b": 9.052, "c": 9.523, "alpha": 99.36, "beta": 111.12, "gamma": 100.95}, "sites": [["Ba", "1a", 0, 0, 0], ["Ti", "1b", 0, 0, 0.5], ["Ti", "1f", 0.5, 0, 0.5], ["Ti", "2i", 0.0291, 0.4155, 0.851], ["Ti", "2i", 0.1724, 0.6727, 0.5089], ["Ti", "2i", 0.3264, 0.3255, 0.4913], ["Ti", "2i", 0.4714, 0.588, 0.1491], ["S", "2i", 0.0431, 0.8248, 0.674], ["S", "2i", 0.1299, 0.8477, 0.336], ["S", "2i", 0.1705, 0.6778, 0.0032], ["S", "2i", 0.205, 0.4831, 0.6683], ["S", "2i", 0.2954, 0.517, 0.3319], ["S", "2i", 0.329, 0.3244, 0.9976], ["S", "2i", 0.3694, 0.152, 0.6629], ["S", "2i", 0.4567, 0.1753, 0.3263]], "relaxed_in": "r²SCAN", "before_relaxation": {"source": "a guess, made by putting other elements into another crystal's structure, and relaxing or resizing it with learned potentials", "space_group": "P-1", "cell": {"a": 6.838, "b": 9.07, "c": 9.461, "alpha": 99.14, "beta": 111.17, "gamma": 100.9}, "sites": [["Ba", "1a", 0, 0, 0], ["Ti", "1b", 0, 0, 0.5], ["Ti", "1f", 0.5, 0, 0.5], ["Ti", "2i", 0.0283, 0.4174, 0.8484], ["Ti", "2i", 0.1726, 0.6771, 0.5072], ["Ti", "2i", 0.3273, 0.3218, 0.494], ["Ti", "2i", 0.4723, 0.5864, 0.1525], ["S", "2i", 0.043, 0.8244, 0.6737], ["S", "2i", 0.1286, 0.849, 0.3327], ["S", "2i", 0.1708, 0.6772, 0.0044], ["S", "2i", 0.2049, 0.4833, 0.6679], ["S", "2i", 0.2955, 0.517, 0.3324], ["S", "2i", 0.3285, 0.3254, 0.9964], ["S", "2i", 0.3709, 0.15, 0.6668], ["S", "2i", 0.457, 0.1758, 0.3263]]}}, "notes_on_the_results": {"notes": ["Through its 10 S, Ba shares faces with 2 Ti, edges with 6 Ti, and corners with 14 Ti. Through its 6 S, each Ti shares faces with 0 to 1 Ba and 0 to 1 Ti, edges with 0 to 2 Ba and 4 to 6 Ti, and corners with 0 to 3 Ba and 4 to 6 Ti (Ti–S–Ti 132 to 133°).", "The relaxed crystal is itself among the listed phases, one built by analogy with a form of BaCr₁₀S₁₆.", "The magnetic order is undecided, since the lowest states are too close to rank with confidence."]}, "run_times": {"relaxation_and_ground_state": ["The learned potential PET-MAD, first guess at the structure, which DFT may not use (27 atoms): 15 s on 4 vCPUs (AMD EPYC).", "r²SCAN single point, 35 runs: from 10 s (27 atoms, 72 k-points, light settings) to 3.4 min (54 atoms, 96 k-points, spin-polarised) on 16 vCPUs, summing to 49 min.", "r²SCAN relaxation, 4 runs (spin-polarised): from 78 s (27 atoms, 80 k-points, 5 steps) to 3.5 min (54 atoms, 45 k-points, 5 steps) on 16 vCPUs (AMD EPYC), summing to 10 min.", "r²SCAN single point, 8 runs (spin-polarised, light settings): from 1.9 min to 16 min (both of those: 54 atoms, 36 k-points) on 16 vCPUs (AMD EPYC), summing to 52 min.", "r²SCAN single point with band energies (54 atoms, 96 k-points, bands at 142 k-points, spin-polarised): 5.6 min on 16 vCPUs (AMD EPYC).", "Together these used 31 vCPU-hours."]}}